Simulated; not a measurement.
{"formula": "La6TcBr10", "space_group": "P-1", "property": "refractive index and optical absorption", "method": {"name": "r²SCAN+rVV10 by independent particles, moved to HSE06's gap, without excitons, local fields, phonons or spin–orbit coupling", "program": "dft", "known_error": "We have no test on magnets, and in our tests on 54 other crystals with direct gaps over 1.2 eV, it missed the refractive index measured below the gap by 3% on average."}, "notes": ["In a magnet one shift for all transitions is crude, and those within an ion's own shell, which colour many such crystals, are missing. r²SCAN+rVV10 misplaces the f levels of La, so the transitions from or to them are unreliable.", "The onsets share the error of HSE06's gap. We have no test on such magnets, and in our tests on 44 magnetic insulators of 3d metals HSE06 missed the measured gap by 0.7 eV on average.", "The remaining notes are on the crystal's structure and ground state.", "r²SCAN+rVV10 can choose the wrong magnetic order, or give one to a crystal that really has none."], "caution": "The crystal's structure or ground state is in some doubt; see the notes after the results.", "values": {"refractive_index_at_long_wavelengths": 2.56, "electronic_permittivity": 6.55, "refractive_index_at_589_nm": 2.49, "refractive_index_at_589_nm_by_polarisation": {"at 42° from a": 2.38, "at 30° from b": 2.37, "at 19° from c": 2.73}, "birefringence_at_long_wavelengths": 0.141, "birefringence_at_589_nm": 0.359, "abbe_number": null, "onset_of_direct_absorption_at_1_per_μm_eV": 0.94, "onset_above_band_gap_eV": 0.04, "onset_of_direct_absorption_at_10_per_μm_eV": 1.69, "direct_absorption_at_589_nm_per_μm": 13, "efficiency_of_an_ideal_solar_cell_0.5_μm_thick_by_direct_absorption_percent": 25.1}, "structure": {"cell": {"a": 7.716, "b": 9.513, "c": 9.613, "alpha": 111.59, "beta": 108.01, "gamma": 97.4}, "sites": [["La", "2i", 0.0111, 0.8871, 0.6851], ["La", "2i", 0.1286, 0.7521, 0.0443], ["La", "2i", 0.3783, 0.1982, 0.1527], ["Tc", "1a", 0, 0, 0], ["Br", "2i", 0.1024, 0.8365, 0.3724], ["Br", "2i", 0.1822, 0.6247, 0.723], ["Br", "2i", 0.266, 0.4593, 0.0727], ["Br", "2i", 0.3935, 0.291, 0.4865], ["Br", "2i", 0.4426, 0.0761, 0.8233]], "relaxed_in": "r²SCAN+rVV10", "starting_structure": "a guess, made by putting other elements into another crystal's structure, and relaxing or resizing it with learned potentials"}, "ground_state": {"method": "r²SCAN+rVV10", "program": "dft", "energy_above_hull_meV_per_atom": 0, "magnetic_order": "antiferromagnetic"}, "notes_on_the_results": {"notes": ["Every transition is moved up by 0.30 eV, which makes the least direct gap 0.93 eV, as in HSE06. The band gap in HSE06 is 0.90 eV, and without phonons nothing is absorbed between the two.", "The transition across r²SCAN+rVV10's least direct gap is forbidden or nearly so: its Kane energy 2|p|²/m is under 0.01 eV. The first transition at that point whose mean Kane energy is 1 eV or more lies 2.58 eV higher.", "The polarisations' onsets lie close together: their spread, from where one reaches 1 per μm to where all do, is 0.04 eV.", "Up to 8 eV, the mean ε₂, smoothed by 0.1 eV, has 5 peaks, of which the lowest in energy and the most prominent are 2.4 at 1.1 eV, 3.7 at 1.9 eV, 4.3 at 2.7 eV and 6.1 at 4.2 eV.", "Light of 589 nm lies above the direct gap, so the index there is the real part of a complex one, which we haven't tested and which can change fast with the wavelength. The mean index doesn't rise from 656 nm to 486, where it is 2.91 and 2.65, so it has no Abbe number.", "Sunlight (AM1.5G) offers 52.1 mA/cm² above the band gap of 0.90 eV, of which a film 500 nm thick on a mirror, with no reflection at its front, absorbs 45.0. With only the radiative loss of a perfect absorber with that gap, a film's efficiency would be 25.1%.", "The remaining notes are on the crystal's structure and ground state.", "Where a spin is spread over several atoms, as here, the gap in r²SCAN+rVV10 was typically about half of HSE06's in our tests."]}, "run_times": {"this_property": ["HSE06 single point with band energies, 2 runs (34 atoms, 6 k-points, bands at 6 k-points, spin-polarised): 2.6 min each on 32 vCPUs (Intel Xeon).", "PBEsol+U single point, 4 runs (34 atoms, 4 k-points, spin-polarised): 37 to 74 s each on 4 vCPUs (Intel Xeon), summing to 3.8 min.", "PBEsol+U search for the lowest filling of the orbitals (34 atoms, 4 k-points, spin-polarised, light settings): 24 s on 4 vCPUs (AMD EPYC).", "r²SCAN+rVV10 single point with independent-particle optics (34 atoms, 48 k-points, 508 bands, k·p interpolation between the k-points, spin-polarised): 14 min on 16 vCPUs (Intel Xeon).", "r²SCAN+rVV10 single point with independent-particle optics (34 atoms, 48 k-points, 1 k-point for the optics, 211 empty bands, spin-polarised): 9.2 min on 16 vCPUs (Intel Xeon).", "Together these used 9.1 vCPU-hours."]}}